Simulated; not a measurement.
{"formula": "EuTe", "space_group": "Fm-3m", "property": "a lanthanide's 4f levels, the gap with them, and whether a valence holds", "method": {"name": "r²SCAN+U on the 4f shell, starting from the crystal as relaxed in r²SCAN+rVV10", "program": "our DFT code", "settings": {"U": 5, "valence": 2}, "run_in": "r²SCAN+U, with Eu²⁺ and U = 5 eV", "in_general": "The crystal is recalculated, unmoved, with U on the 4f electrons, their spins usually parallel, without spin–orbit coupling or multiplets. Gaps are mostly too narrow: at U = 5 eV, EuO gets 0.3 eV in its measured cell, against 0.9 measured (Steeneken, arXiv:1203.6771), and less if relaxed without U. Trivalent ions' 4f levels lie 1.5 to 2.5 eV too low against anions' states, which widens Ce³⁺'s gaps. Our DFT code or VASP gives the states and their weights on the 4f shell, and our own scripts steer the shell to its valence and read the levels from those weights.", "caveats": ["The ground state's runs didn't search the filling of the open d or f shell, so a state of lower energy, perhaps with a gap, may have been missed.", "The U of 5 eV was chosen here among published values, partly by the measured gaps of the lanthanides' sesquioxides, which may have included this crystal.", "With a divalent lanthanide this gap also depends on the program, since VASP's gaps at the same U were 0.3 to 0.7 eV narrower in tests."]}, "notes": ["4f levels: our DFT code calculated the crystal again in r²SCAN+U, with U − J = 5 eV on Eu's 4f electrons, which are in the valence, without spin–orbit coupling and without moving an atom. It started Eu as Eu²⁺, 4f⁷, with all 4f spins parallel."], "structure": {"cell": {"a": 6.507}, "sites": [["Eu", "4a", 0, 0, 0], ["Te", "4b", 0.5, 0.5, 0.5]], "relaxed_in": "r²SCAN+rVV10", "starting_structure": "a measured one from the Crystallography Open Database"}, "values": {"band_gap_with_the_4f_electrons_by_r²SCAN+U_in_eV": 0.73, "position_of_the_highest_filled_4f_level_by_r²SCAN+U_in_eV": -1.1, "position_of_the_lowest_empty_4f_level_by_r²SCAN+U_in_eV": 9.2, "whether_the_4f_shell_keeps_its_valence_in_r²SCAN+U": true}, "notes_on_the_results": {"notes": ["The shell keeps that count.", "The highest filled 4f level is centred 1.1 eV below the top of the filled states that are less than half 4f, and the lowest empty one 9.2 eV above that top. The top of the valence band mixes 4f with other states, so the level from which these heights are measured can jump by over 1 eV between like crystals, whose heights shouldn't be compared.", "Band gap with the 4f electrons: 0.73 eV, from states that are 30% 4f to states that are 0% 4f.", "The spin moment on Eu is 6.94 μB, and the net spin moment 7.00 μB per formula unit."]}, "run_times": {"this_calculation": ["Our DFT code, r²SCAN+U ground state and band edges (2 atoms, 6×6×6 k-mesh, spin-polarised): 12 s on 16 vCPUs (Intel Xeon)."]}}